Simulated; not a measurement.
{"formula": "KTb2CuS4", "space_group": "Cmcm", "property": "electric field gradients and quadrupole couplings", "method": {"name": "r²SCAN", "program": "our DFT code", "known_error": "In our tests on 74 crystals, 83 quadrupole couplings of various elements lay typically 10% from the measured ones, and within 25% four times in five, though small ones can be far off."}, "notes": ["The gradients are for atoms at rest. Vzz is the tensor's principal value of largest size. A coupling is the size of eQVzz/h, for the isotope's tabulated quadrupole moment Q (Stone, IAEA, INDC(NDS)-0833, 2021). A site's number counts its element's sites in the structure's order.", "Any hyperfine field from the 4f moments of Tb is left out.", "The remaining notes are on the crystal's structure and ground state.", "Tb is calculated as trivalent, with its 4f electrons held in the core, so their moment and levels are left out. Its PAW file is pslibrary's, regenerated with an added f projector that was set by agreement with VASP.", "r²SCAN puts Cu's and Ag's filled d levels too high, so such a compound's gap is typically 0.6 to 1.1 eV too narrow, and can close."], "caution": "Some of these results are doubtful; see the notes after them.", "structure": {"cell": {"a": 3.96, "b": 13.501, "c": 13.713}, "sites": [["K", "4c", 0, 0.1085, 0.25], ["Tb", "8f", 0, 0.3655, 0.0628], ["Cu", "4c", 0, 0.8369, 0.25], ["S", "4a", 0, 0, 0], ["S", "4c", 0, 0.4303, 0.25], ["S", "8f", 0, 0.2632, 0.6121]], "relaxed_in": "r²SCAN", "starting_structure": "a measured one from the Crystallography Open Database"}, "values": {"sites": {"K": {"Vzz_1e21_V_per_m2": 0.68, "asymmetry": 0.64, "isotope": "39K", "quadrupole_coupling_size_MHz": 0.99, "highest_NQR_line_MHz": 0.527}, "Tb": {"Vzz_1e21_V_per_m2": null}, "Cu": {"Vzz_1e21_V_per_m2": -2.46, "asymmetry": 0.92, "Vzz_axis": "along a", "isotope": "63Cu", "quadrupole_coupling_size_MHz": 13.1, "highest_NQR_line_MHz": 7.4}, "S1": {"Vzz_1e21_V_per_m2": -2.26, "asymmetry": 0.7, "isotope": "33S", "quadrupole_coupling_size_MHz": 3.8, "highest_NQR_line_MHz": 2.05}, "S2": {"Vzz_1e21_V_per_m2": 5.07, "asymmetry": 0.38, "isotope": "33S", "quadrupole_coupling_size_MHz": 8.51, "highest_NQR_line_MHz": 4.36}, "S3": {"Vzz_1e21_V_per_m2": 3.7, "asymmetry": 0.26, "isotope": "33S", "quadrupole_coupling_size_MHz": 6.21, "highest_NQR_line_MHz": 3.14}}}, "ground_state": {"method": "r²SCAN", "program": "our DFT code", "energy_above_hull_meV_per_atom": 0, "magnetic_order_without_4f_moments": "none"}, "notes_on_the_results": {"notes": ["In 10²¹ V/m², Vzz comes out as +1.77 (asymmetry 0.54) at Tb. That isn't given as a value, since the 4f electrons are frozen as a round shell, which leaves out their own gradient.", "By Löwdin's projections, Cu's d orbitals hold 9.77 electrons, and dxy + dx²−y² − (dxz + dyz)/2 − dz² is −0.02, with z along the axis of Vzz. These counts move charge from anions to cations, so they compare only between sites with like neighbours, and to about 0.03 electron. A positive imbalance makes Vzz more positive, but uneven p orbitals, which aren't counted, often outweigh it.", "Where the asymmetry is near 1, Vzz's sign and axis say little."]}, "run_times": {"this_property": ["Our DFT code, r²SCAN single point with electric field gradients (16 atoms, 180 k-points): 9 s on 16 vCPUs (AMD EPYC).", "Our DFT code, r²SCAN single point (16 atoms, 180 k-points): 12 s on 16 vCPUs (AMD EPYC).", "Together these used 5.6 vCPU-minutes."]}}